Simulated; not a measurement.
{"formula": "CdSb", "space_group": "Pbca", "property": "electric field gradients and quadrupole couplings", "method": {"name": "r²SCAN+rVV10", "program": "dft", "known_error": "In our tests on 74 crystals, 83 quadrupole couplings of various elements lay typically 10% from the measured ones, and within 25% four times in five, though small ones can be far off."}, "notes": ["The gradients are for atoms at rest. Vzz is the tensor's principal value of largest size. A coupling is the size of eQVzz/h, for the isotope's tabulated quadrupole moment Q (Stone, IAEA, INDC(NDS)-0833, 2021).", "Spin–orbit coupling is left out, which can move the gradients at and beside Sb. In our tests it moved some heavy elements' by next to nothing, and Bi's in Bi₂Se₃ by over half."], "caution": "The crystal's structure or ground state is in some doubt; see the notes after the results.", "values": {"sites": {"Cd": {"Vzz_1e21_V_per_m2": 10.7, "asymmetry": 0.77}, "Sb": {"Vzz_1e21_V_per_m2": 20.5, "asymmetry": 0.28, "Vzz_axis": "towards a neighbouring Sb", "isotope": "121Sb", "quadrupole_coupling_size_MHz": 269, "highest_NQR_line_MHz": 79.4}}}, "structure": {"cell": {"a": 6.496, "b": 8.281, "c": 8.575}, "sites": [["Cd", "8c", 0.0454, 0.1203, 0.1331], ["Sb", "8c", 0.1395, 0.5741, 0.8965]], "relaxed_in": "r²SCAN+rVV10", "starting_structure": "a measured one from the Crystallography Open Database"}, "ground_state": {"method": "r²SCAN+rVV10", "program": "dft", "energy_above_hull_meV_per_atom": 0, "magnetic_order": "none"}, "notes_on_the_results": {"notes": ["By Löwdin's projections, Sb's p orbital along the axis of Vzz holds 1.07 electrons, and the two across it 1.50 each on average. These counts move charge from anions to cations, so they compare only between sites with like neighbours, and to about 0.03 electron. In our tests such counts followed large changes of a gradient, but not always those of about 10%.", "The remaining notes are on the crystal's structure and ground state.", "In r²SCAN+rVV10, a gap as narrow as this crystal's is often half the real one, or less."]}, "run_times": {"this_property": ["r²SCAN+rVV10 single point with electric field gradients (16 atoms, 96 k-points): 12 s on 16 vCPUs (AMD EPYC).", "r²SCAN+rVV10 single point (16 atoms, 96 k-points): 20 s on 16 vCPUs (AMD EPYC).", "Together these used 8.5 vCPU-minutes."]}}